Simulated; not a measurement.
{"formula": "RbTlPSe4", "space_group": "P2_1/m", "property": "orbital make-up of the electronic states", "method": {"name": "r²SCAN+rVV10, with Löwdin's projections of the states", "program": "our DFT code", "known_error": "In our tests on 61 crystals, our DFT code and VASP agreed within 0.05 eV on a centre and 1 point on a share nine times in ten, but another choice of orbitals often changes a share by 10 to 60% of itself, and typically moves a centre by 0.1 eV, or by 0.3 for an early metal's d and 0.7 for a metal's p."}, "notes": ["Our DFT code projects the states on free atoms' orbitals, made orthogonal by Löwdin's method, and our own script averages over energy, so counts and shares are approximate.", "A shell's centre is the mean energy of the middle 80% of its filled states, over all its element's atoms, and its marks are the means around their 10% and 90% points. Its count includes its share of the bonds, so a formally empty shell has one too.", "Energies are from the Fermi level, and states are counted down to −17 eV. A shell may have gaps between its marks, so its centre is a mean and needn't be a level. Weight in a distant band can pull a mark far out, and the centre too.", "Densities of states are of both spins, and are converged to about 5%, except beside narrow peaks and in dips. Those at the Fermi level are averaged over about 0.1 eV, so beside a steep edge they take in its tail.", "The empty d shell of Rb isn't projected on, though those of Ca, Sr and Ba are. So the other atoms' figures take in part of that weight, and can read up to about a fifth higher than they would beside one of those three.", "The rest of the states lies in shells that aren't named, such as most elements' outer s, or in no orbital, as between the atoms. Most metals' empty p shells aren't projected on, so their neighbours' counts and shares take in part of that weight.", "These states are calculated without spin–orbit coupling, which would split Rb 4p, Se 4p and Tl 6p."], "caution": "The crystal's structure or ground state is in some doubt; see the notes after the results.", "structure": {"cell": {"a": 7.016, "b": 6.38, "c": 9.872, "beta": 109.13}, "sites": [["Rb", "2e", 0.3087, 0.25, 0.4677], ["Tl", "2e", 0.1844, 0.25, 0.9078], ["P", "2e", 0.6959, 0.25, 0.2712], ["Se", "2e", 0.8298, 0.25, 0.503], ["Se", "2e", 0.9167, 0.25, 0.1583], ["Se", "4f", 0.4673, 0.5067, 0.1953]], "relaxed_in": "r²SCAN+rVV10", "starting_structure": "a calculated one from the Alexandria database"}, "values": {"filled_shells": {"Rb 4p": {"electrons_per_atom": 6.0, "centre_eV": -10.0, "lower_mark_eV": -10.1, "upper_mark_eV": -9.9}, "Tl 6s": {"electrons_per_atom": 1.9, "centre_eV": -4.22, "lower_mark_eV": -5.5, "upper_mark_eV": -0.8}, "Tl 6p": {"electrons_per_atom": 1.0, "centre_eV": null, "lower_mark_eV": null, "upper_mark_eV": -0.8}, "P 3p": {"electrons_per_atom": 3.0, "centre_eV": null, "lower_mark_eV": null, "upper_mark_eV": -3.8}, "Se 4p": {"electrons_per_atom": 4.5, "centre_eV": -1.89, "lower_mark_eV": -5.5, "upper_mark_eV": -0.3}}, "states_at_the_fermi_level_per_eV_per_atom": 0.56, "mean_states_per_eV_per_atom_in_ranges_from_the_fermi_level": {"−1.5 to 0 eV": 0.98, "−0.3 to 0 eV": 1.02, "0 to 0.3 eV": 0.22, "0 to 1.5 eV": 0.097}, "shares_at_the_fermi_level_percent": {"Se 4p": 90, "Tl 6s": 6, "Tl 6p": 1, "P 3p": 1, "the rest": 3}, "states_at_the_fermi_level_per_eV_per_atom_of_its_element": {"Tl 6s": 0.23, "Tl 6p": 0.042, "P 3p": 0.028, "Se 4p": 0.88}}, "ground_state": {"method": "r²SCAN+rVV10", "program": "our DFT code", "energy_above_hull_meV_per_atom": 97, "magnetic_order": "none"}, "notes_on_the_results": {"notes": ["Part of Tl 6p lies far down, among the s bands, which pull its lower mark down to −13.5 eV, and can pull its centre too, which comes out at −3.92 eV, so neither is given as a value.", "Part of P 3p lies far down, among the s bands, which pull its lower mark down to −12.7 eV, and can pull its centre too, which comes out at −6.35 eV, so neither is given as a value.", "Within 1.5 eV of the Fermi level the density of states, per eV and atom and averaged over about 0.1 eV, is highest (1.17) at −0.40 eV. It stays above half of that from −1.73 to −0.03 eV, which reaches beyond those 1.5 eV. Unaveraged, it is under 0.002, as in a gap or a very light band, from about +0.84 to +1.59 eV.", "The remaining notes are on the crystal's structure and ground state.", "The crystal's relaxation moved far from the starting structure."]}, "run_times": {"this_property": ["Our DFT code, r²SCAN+rVV10 single point with density of states (14 atoms, 144 k-points, 770-point k-mesh for the density of states): 3.2 min on 16 vCPUs (Intel Xeon)."]}}